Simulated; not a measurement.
{"material": "amorphous Si₅₄B₃₁P₁₅ oxide", "nominal_atomic_percent": {"B": 10.62, "O": 65.75, "P": 5.14, "Si": 18.49}, "how_its_cells_were_made": "The learned potential PET-MAD-S 1.6 cooled 6 melts of about 102 atoms (starting temperature 4200 to 4500 K) at 120 K/ps, with its pressure corrected to DFT's, to 45% of their starting temperature, and then to 300 K in a few ps. VASP, in r²SCAN+rVV10 without spin, then relaxed each glass's atoms and volume at 0 K. Springs kept the hot anions from pairing. So fast a quench leaves more disorder than a real glass has, and the composition may really crystallise or unmix.", "cell": "Number 3 of 6. One cell's values scatter about the glass's.", "atoms_in_the_cell": {"B": 10, "O": 66, "P": 6, "Si": 18}, "structure": {"method": "A learned potential's quench, last relaxed in r²SCAN+rVV10 by our DFT code.", "cubic_cell_side_angstrom": 11.244, "positions_angstrom": {"B": [[8.55, 0.97, 11.23], [8.1, 2.44, 7.86], [4.49, 0.16, 7.74], [1.83, 8.35, 2.28], [7.08, 4.23, 3.15], [2.06, 10.46, 0.94], [0.02, 10.27, 5.83], [7.94, 10.0, 10.85], [5.64, 7.42, 5.97], [6.44, 8.16, 10.8]], "O": [[1.04, 8.47, 9.74], [5.6, 7.46, 0.4], [1.35, 9.36, 1.55], [4.48, 6.23, 9.6], [3.28, 10.73, 1.92], [2.72, 10.79, 4.44], [8.82, 8.38, 5.38], [4.93, 3.39, 6.23], [3.58, 8.58, 8.96], [1.25, 0.4, 0.83], [7.71, 10.19, 6.92], [5.13, 2.25, 1.13], [0.58, 5.91, 0.22], [7.8, 10.32, 9.54], [10.66, 6.66, 9.34], [5.09, 10.65, 3.72], [6.22, 4.97, 2.41], [6.72, 3.76, 4.37], [0.31, 2.56, 8.62], [7.48, 8.82, 0.11], [8.66, 6.25, 3.91], [4.1, 5.41, 0.97], [3.9, 3.79, 2.91], [2.68, 10.12, 10.95], [3.53, 10.75, 6.98], [9.13, 2.97, 8.53], [2.95, 7.52, 0.03], [8.57, 10.91, 0.41], [10.63, 5.39, 2.28], [9.99, 10.69, 5.65], [0.46, 9.02, 5.46], [2.7, 3.62, 7.67], [9.28, 5.94, 6.42], [6.82, 6.76, 5.77], [7.5, 1.26, 8.19], [2.6, 7.41, 5.47], [1.24, 4.94, 9.32], [10.22, 4.25, 4.6], [10.11, 7.61, 1.08], [2.48, 1.56, 10.09], [1.12, 7.12, 2.32], [0.3, 4.49, 6.92], [2.95, 8.42, 3.09], [0.24, 6.42, 5.18], [8.36, 4.02, 2.67], [7.57, 3.11, 6.75], [7.68, 10.53, 4.35], [6.75, 1.12, 2.63], [6.23, 1.32, 5.21], [0.33, 2.54, 11.09], [6.19, 8.16, 9.44], [5.77, 11.08, 0.61], [4.42, 1.52, 7.92], [10.19, 4.39, 10.23], [5.04, 7.31, 7.18], [0.94, 11.18, 6.29], [2.79, 1.77, 5.89], [7.44, 1.78, 0.36], [2.41, 2.53, 1.18], [10.29, 8.9, 8.19], [3.78, 1.44, 3.28], [5.54, 10.7, 8.21], [0.99, 7.4, 7.52], [9.51, 1.51, 10.49], [5.02, 8.11, 4.95], [4.11, 6.18, 3.59]], "P": [[6.24, 1.12, 1.12], [3.68, 11.15, 3.29], [11.11, 6.66, 1.51], [0.02, 5.44, 10.11], [0.07, 7.99, 8.65], [1.62, 1.71, 0.03]], "Si": [[6.48, 0.28, 4.0], [4.29, 6.61, 11.18], [4.84, 7.58, 8.73], [6.38, 2.89, 5.68], [4.62, 5.15, 2.48], [2.48, 0.2, 5.96], [8.55, 9.94, 5.6], [1.07, 7.6, 5.88], [10.33, 2.69, 9.74], [9.47, 4.96, 3.35], [10.62, 5.21, 5.84], [1.17, 3.79, 8.08], [2.6, 8.73, 10.23], [3.72, 2.6, 6.95], [3.66, 7.55, 4.26], [8.37, 6.85, 5.39], [3.76, 2.49, 2.02], [7.15, 10.94, 8.24]]}}, "density": {"method": "The volume that VASP's r²SCAN+rVV10 gave after the learned potential's quench.", "known_error": "It was 4% from the measured density (root mean square) in 45 oxide glasses and dense films.", "g_per_cm3": 2.17}, "thermal_conductivity": {"method": "Calculated by the harmonic theory of Allen and Feldman, in r²SCAN+rVV10 without spin, by our plane-wave PAW DFT code. That relaxed the cell's atoms again at its volume, to 0.003 eV/Å, and found its force constants by perturbation theory, at 500 eV and Γ. They were interpolated to 4×4×4 wavevectors, with the long-ranged forces of the Born charges. A mode's diffusivity sums its couplings to the others by the heat flux, and we gave that sum's delta function a Gaussian's standard deviation of 1.7 meV, which is four spacings of the lower half of the modes. The modes have Bose–Einstein statistics, and the structure is frozen at every temperature. Anharmonicity, the long free paths of sound waves, any electrons' heat and a film's interfaces are left out.", "known_error": "It usually reads low, and it failed its check on films. For about 55 bulk oxide glasses at room temperature, it gave a median 0.8 of the measured value, and 0.65 to 1.1 for eight in ten. About a quarter of those were measured as diffusivities, which we multiplied by our own heat capacities. For 19 oxide and nitride films the median was 0.8 too, but that range was 0.5 to 1.6, and it predicted the changes between one laboratory's films no better than assuming none. In–Zn and In–Ga–Zn oxides read 0.45 to 0.75, and no oxide of Hf or Zr could be checked. Other temperatures are nearly unchecked, and the cold values can be much lower still, as Si₃N₄'s was at 100 K.", "cautions": ["Some of these results are doubtful; see the notes after them."], "at_300_k_w_per_m_k": 0.711, "along_x_y_and_z_at_300_k_w_per_m_k": [0.847, 0.616, 0.671], "by_temperature_w_per_m_k": {"100 K": 0.359, "150 K": 0.488, "200 K": 0.583, "250 K": 0.655, "300 K": 0.711, "400 K": 0.792, "500 K": 0.845, "600 K": 0.881}, "notes_on_the_results": {"cautions": ["In this cell, some interpolated modes away from Γ are imaginary, and are left out."]}}, "dielectric_response": {"method": "Perturbation theory in r²SCAN+rVV10 by our DFT code, on a shifted 2×2×2 mesh, with the ions' part from the harmonic modes at Γ. One soft mode can dominate that part in a cell.", "known_error": "These weren't themselves checked against measurements. In 356 oxide cells both constants were a median 2% above those of a method in VASP, whose static constant erred by about 25% against measured oxides. That one was 1.6 to 1.8 times too high for five of nine films with much La or Zr, and only 0.4 to 0.6 of the four highest measured constants, those of Nb₂O₅, SrTa₂O₆, LaLuO₃ and a bismuth borate.", "electronic_dielectric_constant": 2.16, "static_dielectric_constant": 3.91, "mean_born_charges_e": {"B": 2.3, "O": -1.55, "P": 3.41, "Si": 3.26}}, "run_times": ["r²SCAN+rVV10 relaxation, perturbation theory with a field and Allen–Feldman sums in our DFT code (100 atoms): 383 s on 16 vCPUs (AMD EPYC)."]}